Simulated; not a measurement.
{"formula": "Sr3Fe2SnO9", "space_group": "P-3m1", "property": "Mössbauer parameters", "of": {"nucleus": "119Sn"}, "method": {"name": "r²SCAN", "program": "dft", "known_error": "In our tests its isomer shifts missed 27 measured ones by 0.12 mm/s on average, and its splittings were typically a quarter off, and too large for tin(II)."}, "notes": ["The parameters are for atoms at rest. Velocities are for the γ ray of 23.87 keV. They are calculated without the U, on the structure and in the magnetic order that r²SCAN+U gave. The splitting has the sign of eQVzz, for the excited level's tabulated quadrupole moment Q of −132 mb (Stone, IAEA, INDC(NDS)-0833, 2021).", "The hyperfine field rests on the calculated magnetic order, leaves out its orbital and dipolar parts, and isn't given as a value. At Sb in Pd₂MnSb it was 15% too large (Phys. Rev. C 13, OSTI 7362589).", "The isomer shift is against CaSnO₃ or SnO₂, from the density at the nucleus by a straight line that is fitted to the measured shifts of 27 sites. How well it ranks similar crystals hasn't been tested.", "Spin–orbit coupling is left out, which can move the gradients at and beside Sn. In our tests it moved some heavy elements' by next to nothing, and Bi's in Bi₂Se₃ by over half.", "The gradients are those of the magnetic state, whose order, uneven filling of the orbitals or slight distortion can give a site a gradient or an asymmetry that the structure's symmetry forbids.", "The remaining notes are on the crystal's structure and ground state.", "r²SCAN+U can choose the wrong magnetic order, or give one to a crystal that really has none."], "caution": "The crystal's structure or ground state is in some doubt; see the notes after the results.", "structure": {"cell": {"a": 5.551, "c": 6.795}, "sites": [["Sr", "1a", 0, 0, 0], ["Sr", "2d", "1/3", "2/3", 0.3262], ["Fe", "2d", "1/3", "2/3", 0.837], ["Sn", "1b", 0, 0, 0.5], ["O", "3e", 0.5, 0, 0], ["O", "6i", 0.1706, 0.8294, 0.6744]], "relaxed_in": "r²SCAN+U (U = 2.5 eV on Fe)", "starting_structure": "a calculated one from the Alexandria database"}, "values": {"sites": {"Sn": {"isomer_shift_mm_per_s": 0.08, "quadrupole_splitting_mm_per_s": 0.07, "Vzz_1e21_V_per_m2": -0.89, "asymmetry": 0, "Vzz_axis": "along c", "contact_hyperfine_field_T": null}}}, "ground_state": {"method": "r²SCAN+U", "program": "dft", "energy_above_hull_meV_per_atom": 38, "magnetic_order": "ferromagnetic"}, "notes_on_the_results": {"notes": ["At Sn the calculation gives a contact hyperfine field of +71.3 T, counted as positive along the crystal's net spin moment.", "By Löwdin's projections, Sn's valence shell holds 0.72 s and 1.52 p electrons, of which the p orbital along the axis of Vzz holds 0.51 electrons, and the two across it 0.51 each on average. These counts move charge from anions to cations, so they compare only between sites with like neighbours, and to about 0.03 electron. In our tests an imbalance of under 0.2 electron followed the gradient poorly. In a few test crystals an s electron was worth about +3.6 mm/s of shift, and a p electron −0.4.", "The remaining notes are on the crystal's structure and ground state.", "The Fe ions lie on a symmetry axis and, by a rough count from the net moment, may have their d level partly filled, and no run started from a Jahn–Teller distortion that alternates from ion to ion. So r²SCAN+U could have missed a gap that needs such a distortion, or an order of the orbitals or charges.", "The electrons with a U may settle in several states, and this is the lowest that a search found in this cell.", "The crystal comes out as a metal with its U, which suits insulators: a U favours moments, and an order of charges or orbitals that would open a gap can be missed."]}, "run_times": {"this_property": ["r²SCAN single point (15 atoms, 4×4×4 k-mesh, spin-polarised): 23 s on 4 vCPUs (AMD EPYC).", "r²SCAN single point, 2 runs (15 atoms, 486 k-points, spin-polarised): 22 to 26 s each on 16 vCPUs (AMD EPYC).", "r²SCAN single point with electric field gradients, 2 runs (15 atoms, spin-polarised): 19 s (486 k-points) and 43 s (1,152 k-points) on 16 vCPUs (AMD EPYC).", "Together these used 31 vCPU-minutes."]}}